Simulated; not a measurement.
{"property": "cleavage", "host": "Mg", "host_structure": "hcp", "plane": "(1 1 -2 0)", "series": ["The cleavage of hcp Mg", "The cleavage of hcp crystals on (1 1 -2 0)"], "definition": "The work of separation is the energy to part the crystal at a cut, per unit area, and so is the sum of the two new faces' energies. The rigid one moves the two sides apart with no atom relaxed, and the traction is its slope with the opening. The cut is the one with the lowest relaxed work that was found in the plane's own cell, and the lowest work also counts any wider cell that was searched. Griffith's toughness is the stress intensity at which a sharp mode-I crack on this plane releases the lowest work, by anisotropic elasticity in plane strain. It is given as a range over the directions of the crack's front. It leaves out lattice trapping and plastic flow, so a ductile metal's real toughness is far higher. The z axis is the plane's normal, so a slab's upper face is (1 1 -2 0).", "method": "r²SCAN in VASP 6.6.1 (a patched build), on 20 atoms that are 15.9 Å thick, in a cell of 5.14 × 5.50 Å, with about 12.5 Å of vacuum once they're apart. The learned potential PET-MAD ranked 2 cuts of the plane's own cell, and searched the lowest for other forms, in 64 relaxations from shakes and bursts of heat. It searched 3 doubled cells likewise, for reconstructions and stepped cuts, in 257 more. r²SCAN then relaxed the starts that are listed, and every value and structure here is DFT's. No atom was added or removed, and a reconstruction of a longer period would be missed. Proposed forms in which a layer peels off, or a whole dense plane of a clean face slides onto other sites, were left out, since in a metastable crystal they begin another phase. The slab's middle, with 4 of its atoms, was held as in the crystal. The rest was relaxed on 72 k-points, and the energy is on 192 k-points, with Methfessel–Paxton smearing of 0.4 eV and, where its faces differ, a dipole correction. A relaxation had that only if the slab has a gap and its two vacuum levels differ by over 1 eV. The closed cell has the same points in the plane, and its cut was opened by lengthening its third vector, with fewer points along that as it opens, which can move the curve's tail by up to 3% of the work. All values are from plane waves to 600 eV and the PAW dataset Mg. Stresses were corrected for the basis's Pulay stress. The clean cells were run without spin. PBEsol, RPBE and r²SCAN+rVV10 repeated the key energies, and the traction at r²SCAN's peak, as single points on its structures, strained to their own lattices, but for r²SCAN+rVV10, which is on r²SCAN's. The other functionals had the starting moments of r²SCAN's magnetic states, and tried no others. Bader's charges aren't given, since this crystal's density seems to have maxima between its atoms, each of which critic2 gives to one neighbour by chance. Neighbours are listed out to 3.85 Å, or to 1.22 times the nearest one's distance if that is more, and gaps are those on the k-mesh. There is no spin–orbit coupling, zero-point motion or temperature.", "known_errors": "The main method missed its check against published measurements, most of them taken from abstracts or at second hand: Griffith's toughness was off by 64% (1.3 MPa√m) at the median of 12 measured planes of metallic crystals, and too low in 9, as plastic flow adds to the real one, and the order was right in 60% of the pairs whose measurements differ by over 30%. The plane of lowest toughness was one that is seen to cleave most readily in 36 of 47 crystals. In a sample of planes, a finer k-mesh or a thicker slab moved the work by under 1%, but by 3% where a face reconstructs deeply. Single points in a second code, our DFT code, on the same structures gave most works within 2%, and all within about 4%. With dispersion a slab still attracts its images: twice the vacuum raised such functionals' works by up to 0.013 J/m², which is 3% of a layered crystal's. A harder search of the wider cells was then added wherever a wider form competes, except in metallic elements, but such a plane may have a still lower one. The traction is that of the cut of the lowest rigid work, and on the learned potential another cut's peak is over 10% lower in 4% of planes.", "rigid_work_of_separation_J_per_m2": {"r2SCAN": 1.697, "PBEsol": 1.658, "RPBE": 1.393, "r2SCAN+rVV10": 1.859}, "relaxed_work_of_separation_J_per_m2": {"r2SCAN": 1.676, "PBEsol": 1.642, "RPBE": 1.373, "r2SCAN+rVV10": 1.84}, "relaxed_work_of_separation_in_a_wider_cell_J_per_m2": {"r2SCAN": 1.623, "PBEsol": 1.611, "RPBE": 1.333, "r2SCAN+rVV10": 1.796}, "agreement_on_the_lowest_work": "The methods span 0.463 J/m², or 29% of their mean size.", "peak_traction_GPa": {"r2SCAN": 8.44, "PBEsol": 7.6, "RPBE": 6.83, "r2SCAN+rVV10": 8.64}, "agreement_on_the_traction": "The methods span 1.81 GPa, or 23% of their mean size.", "opening_at_the_peak_r2SCAN_ang": 0.8, "Griffith_toughness_r2SCAN_MPa_sqrt_m": [0.311, 0.319], "stiffness_along_the_normal_r2SCAN_GPa": 71, "cut": {"bonds_broken_in_the_cell": "4 Mg–Mg of 3.16 Å, 8 Mg–Mg of 3.17 Å", "outermost_atoms": "2 Mg on both faces", "gap_between_its_atomic_planes_ang": 1.59, "bonds_broken_per_nm2": 42.4, "rigid_work_per_broken_bond_r2SCAN_eV": 0.25}, "perfect_crystal_r2SCAN": {"space_group": "P6_3/mmc (194)", "conventional_cell_to_which_the_indices_refer": {"a_ang": 3.173, "c_ang": 5.145, "gamma": 120.0}, "atoms": [{"element": "Mg", "neighbours_ang": "6 Mg at 3.158, 6 Mg at 3.173"}]}, "rigid_opening_r2SCAN": {"columns": ["opening_ang", "energy_J_per_m2", "traction_GPa"], "rows": ["0 | 0.0 | -0.04", "0.15 | 0.027 | 3.49", "0.3 | 0.098 | 5.85", "0.45 | 0.198 | 7.35", "0.6 | 0.316 | 8.18", "0.8 | 0.485 | 8.44", "1.05 | 0.692 | 8.06", "1.4 | 0.951 | 6.66", "1.9 | 1.231 | 4.54", "2.6 | 1.468 | 2.34", "3.6 | 1.618 | 0.88", "apart | 1.697 | –"]}, "starts_on_the_coarser_mesh_r2SCAN": [{"start": "the rigid cut", "work_J_per_m2": 1.68, "ended": "as the one given"}, {"start": "the rigid cut", "cut": {"bonds_broken_in_the_cell": "6 Mg–Mg of 3.16 Å, 8 Mg–Mg of 3.17 Å", "outermost_atoms": "1 Mg on both faces", "shape": "it shares one atomic plane's atoms between the sides"}, "work_J_per_m2": 2.09}, {"start": "a shake of the best", "work_J_per_m2": 1.68}, {"start": "the potential's lowest", "cells": 2, "cut": "another, which is stepped", "work_J_per_m2": 1.62, "ended": "as the one given"}], "relaxed_slab_r2SCAN": {"work_function_eV": 3.49, "outermost_atoms_of_either_face": [{"element": "Mg", "depth_ang": 0.0, "moved_outwards_ang": -0.07, "moved_sideways_ang": 0.03, "neighbours_ang": "2 Mg at 3.105, 5 Mg at 3.119"}, {"element": "Mg", "depth_ang": 1.46, "moved_outwards_ang": 0.05, "moved_sideways_ang": 0.02, "neighbours_ang": "3 Mg at 3.112, 1 Mg at 3.122, 2 Mg at 3.132, 3 Mg at 3.189, 2 Mg at 3.220"}], "structure": {"cell_ang": [[5.145, 0.0, 0.0], [0.0, 5.496, 0.0], [0.0, 0.0, 26.8]], "atoms_ang": ["Mg -1.286 3.633 6.319", "Mg -3.859 1.863 6.319", "Mg -1.286 6.390 7.783", "Mg -3.859 4.602 7.783", "Mg -1.286 9.157 9.423", "Mg -3.859 7.330 9.423", "Mg -1.286 11.900 11.006", "Mg -3.859 10.084 11.006", "Mg -1.286 14.656 12.596", "Mg -3.859 12.824 12.596", "Mg -1.286 17.404 14.183", "Mg -3.859 15.572 14.183", "Mg -1.286 20.144 15.773", "Mg -3.859 18.328 15.773", "Mg -1.286 22.897 17.355", "Mg -3.859 21.070 17.355", "Mg -1.286 25.625 18.996", "Mg -3.859 23.838 18.996", "Mg -1.286 28.365 20.460", "Mg -3.859 26.595 20.460"]}}, "slab_in_the_wider_cell_r2SCAN": {"cell": "5.14 × 10.99 Å", "sort": "a stepped cut, which shares the atoms otherwise between the sides", "work_function_eV": 3.59, "outermost_atoms_of_either_face": [{"element": "Mg", "depth_ang": 0.0, "neighbours_ang": "2 Mg at 3.074, 4 Mg at 3.097, 1 Mg at 3.161"}, {"element": "Mg", "depth_ang": 1.39, "neighbours_ang": "1 Mg at 3.078, 2 Mg at 3.098, 2 Mg at 3.128, 1 Mg at 3.141, 3 Mg at 3.226, 1 Mg at 3.251"}, {"element": "Mg", "depth_ang": 1.47, "neighbours_ang": "5 Mg at 3.130, 2 Mg at 3.158, 1 Mg at 3.195"}], "structure": {"cell_ang": [[5.145, 0.0, 0.0], [0.0, 10.992, 0.0], [0.0, 0.0, 28.4]], "atoms_ang": ["Mg -1.286 3.610 6.381", "Mg -3.859 1.886 6.381", "Mg -1.286 11.855 7.771", "Mg -3.859 10.077 7.846", "Mg -1.286 6.411 7.846", "Mg -3.859 4.633 7.771", "Mg -1.286 14.639 9.450", "Mg -3.859 12.841 9.450", "Mg -1.286 9.151 9.368", "Mg -3.859 7.337 9.368", "Mg -1.286 17.419 11.002", "Mg -3.859 15.597 10.996", "Mg -1.286 11.883 10.996", "Mg -3.859 10.061 11.002", "Mg -1.286 20.152 12.596", "Mg -3.859 18.320 12.596", "Mg -1.286 14.656 12.596", "Mg -3.859 12.824 12.596", "Mg -1.286 22.900 14.183", "Mg -3.859 21.068 14.183", "Mg -1.286 17.404 14.183", "Mg -3.859 15.572 14.183", "Mg -1.286 25.648 15.769", "Mg -3.859 23.816 15.769", "Mg -1.286 20.152 15.769", "Mg -3.859 18.320 15.769", "Mg -1.286 28.411 17.363", "Mg -3.859 26.589 17.370", "Mg -1.286 22.875 17.370", "Mg -3.859 21.053 17.363", "Mg -1.286 31.135 18.998", "Mg -3.859 29.321 18.998", "Mg -1.286 25.631 18.915", "Mg -3.859 23.833 18.915", "Mg -1.286 33.839 20.595", "Mg -3.859 32.061 20.519", "Mg -1.286 28.394 20.519", "Mg -3.859 26.617 20.595", "Mg -1.286 36.586 21.984", "Mg -3.859 34.862 21.984"]}}, "run_times": ["r²SCAN relaxation of the crystal, in VASP (2 atoms): 332 s on 16 vCPUs (Intel Xeon).", "a search of cuts and their faces on the learned potential PET-MAD (20 atoms): 152 s on 16 vCPUs (AMD EPYC).", "r²SCAN relaxation of a slab, in VASP, 2 runs (20 atoms): 521 to 658 s each on 16 vCPUs (AMD EPYC).", "r²SCAN relaxation of a slab, from a shake, in VASP (20 atoms): 461 s on 16 vCPUs (Intel Xeon).", "r²SCAN single point of a slab, in VASP, 4 runs (20 atoms): 197 to 490 s each on 16 vCPUs (AMD EPYC, Intel Xeon).", "r²SCAN single point of the closed cell, in VASP (20 atoms): 382 s on 16 vCPUs (Intel Xeon).", "r²SCAN single point of a partly opened cut, in VASP, 10 runs (20 atoms): 368 to 770 s each on 16 vCPUs (AMD EPYC, Intel Xeon).", "PBEsol relaxation of the crystal, in VASP (2 atoms): 34 s on 16 vCPUs (AMD EPYC).", "PBEsol single point of the closed cell, in VASP (20 atoms): 188 s on 16 vCPUs (AMD EPYC).", "PBEsol single point of a slab, in VASP, 2 runs (20 atoms): 222 to 271 s each on 16 vCPUs (AMD EPYC).", "PBEsol single point of a partly opened cut, in VASP (20 atoms): 311 s on 16 vCPUs (AMD EPYC).", "RPBE relaxation of the crystal, in VASP (2 atoms): 51 s on 16 vCPUs (AMD EPYC).", "RPBE single point of the closed cell, in VASP (20 atoms): 185 s on 16 vCPUs (AMD EPYC).", "RPBE single point of a slab, in VASP, 2 runs (20 atoms): 154 to 162 s each on 16 vCPUs (AMD EPYC).", "RPBE single point of a partly opened cut, in VASP (20 atoms): 444 s on 16 vCPUs (Intel Xeon).", "r²SCAN+rVV10 single point of the closed cell, in VASP (20 atoms): 426 s on 16 vCPUs (AMD EPYC).", "r²SCAN+rVV10 single point of a slab, in VASP, 2 runs (20 atoms): 345 to 353 s each on 16 vCPUs (AMD EPYC).", "r²SCAN+rVV10 single point of a partly opened cut, in VASP (20 atoms): 589 s on 16 vCPUs (AMD EPYC).", "a search of faces in a wider cell on the learned potential PET-MAD, 3 runs (40 atoms): 280 to 300 s each on 16 vCPUs (AMD EPYC).", "r²SCAN relaxation of a slab, in VASP, 2 runs (40 atoms): 298 to 619 s each on 32 vCPUs (AMD EPYC).", "r²SCAN single point of a slab, in VASP, 2 runs (40 atoms): 912 to 1,106 s each on 32 vCPUs (AMD EPYC).", "PBEsol single point of a slab, in VASP, 2 runs (40 atoms): 531 to 611 s each on 32 vCPUs (AMD EPYC).", "RPBE single point of a slab, in VASP, 2 runs (40 atoms): 490 to 529 s each on 32 vCPUs (AMD EPYC, Intel Xeon).", "r²SCAN+rVV10 single point of a slab, in VASP, 2 runs (40 atoms): 1,051 to 1,064 s each on 32 vCPUs (AMD EPYC, Intel Xeon).", "r²SCAN phonons and stiffness of the unstrained crystal, in VASP (36 atoms): 1,372 s on 32 vCPUs (AMD EPYC)."]}